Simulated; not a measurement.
{"formula": "Ca2Ni5Si4", "space_group": "Fmmm", "property": "orbital make-up of the electronic states", "method": {"name": "r²SCAN, with Löwdin's projections of the states", "program": "our DFT code", "known_error": "In our tests on 61 crystals, our DFT code and VASP agreed within 0.05 eV on a centre and 1 point on a share nine times in ten, but another choice of orbitals often changes a share by 10 to 60% of itself, and typically moves a centre by 0.1 eV, or by 0.3 for an early metal's d and 0.7 for a metal's p."}, "notes": ["Our DFT code projects the states on free atoms' orbitals, made orthogonal by Löwdin's method, and our own script averages over energy, so counts and shares are approximate.", "A shell's centre is the mean energy of the middle 80% of its filled states, over all its element's atoms, and its marks are the means around their 10% and 90% points. Its count includes its share of the bonds, so a formally empty shell has one too.", "Energies are from the Fermi level, and states are counted down to −12 eV, or −17 for Si 3p. A shell may have gaps between its marks, so its centre is a mean and needn't be a level. Weight in a distant band can pull a mark far out, and the centre too.", "Densities of states are of both spins, and are converged to about 5%, except beside narrow peaks and in dips. Those at the Fermi level are averaged over about 0.1 eV, so beside a steep edge they take in its tail.", "The rest of the states lies in shells that aren't named, such as most elements' outer s, or in no orbital, as between the atoms. Most metals' empty p shells aren't projected on, so their neighbours' counts and shares take in part of that weight.", "The empty d shell of Ca is projected on for the shares, and not for the counts.", "The d shell of Ca is wide enough to take in part of the neighbours' states, so its weight at the Fermi level can be too high."], "values": {"filled_shells": {"Ni 3d": {"electrons_per_atom": 8.9, "centre_eV": -2.44, "lower_mark_eV": -4.1, "upper_mark_eV": -1.2}, "Si 3p": {"electrons_per_atom": 3.2, "centre_eV": -3.84, "lower_mark_eV": -6.7, "upper_mark_eV": -0.9}}, "states_at_the_fermi_level_per_eV_per_atom": 0.61, "mean_states_per_eV_per_atom_in_ranges_from_the_fermi_level": {"−1.5 to 0 eV": 0.59, "−0.3 to 0 eV": 0.61, "0 to 0.3 eV": 0.52, "0 to 1.5 eV": 0.4}, "shares_at_the_fermi_level_percent": {"Ni 3d": 47, "Si 3p": 28, "Ca 3d": 13, "the rest": 13}, "states_at_the_fermi_level_per_eV_per_atom_of_its_element": {"Ca 3d": 0.42, "Ni 3d": 0.64, "Si 3p": 0.47}}, "structure": {"cell": {"a": 5.244, "b": 9.316, "c": 13.444}, "sites": [["Ca", "8i", 0, 0, 0.3638], ["Ni", "4a", 0, 0, 0], ["Ni", "8e", 0.25, 0.25, 0], ["Ni", "8f", 0.25, 0.25, 0.25], ["Si", "16m", 0, 0.1591, 0.1277]], "relaxed_in": "r²SCAN", "starting_structure": "a calculated one from the Alexandria database"}, "ground_state": {"method": "r²SCAN", "program": "our DFT code", "energy_above_hull_meV_per_atom": 63, "magnetic_order": "none"}, "notes_on_the_results": {"notes": ["Within 1.5 eV of the Fermi level the density of states, per eV and atom and averaged over about 0.1 eV, is highest (1.69) at the lower end of that range. Within 1.5 eV of the Fermi level it is lowest (0.30) at the upper end of that range."]}, "run_times": {"this_property": ["Our DFT code, r²SCAN single point with density of states, 2 runs (11 atoms, 8×8×8 k-mesh, 15×15×15 k-mesh for the density of states): 22 to 28 s each on 16 vCPUs (AMD EPYC).", "Of these, the runs added for the analysis of the shells (methods run: r²SCAN) used 5.9 vCPU-minutes.", "Of these, the runs added for the analysis of the Fermi level (methods run: r²SCAN) used 7.5 vCPU-minutes.", "A calculation may also rest on runs that weren't added for it."]}}